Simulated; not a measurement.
{"formula": "Sc3OsZn2", "space_group": "Cmmm", "property": "electric field gradients and quadrupole couplings", "method": {"name": "r²SCAN", "program": "dft", "known_error": "These runs use's own PAW data, which differ from the ground state's."}, "notes": ["The gradients are for atoms at rest. Vzz is the tensor's principal value of largest size. A coupling is the size of eQVzz/h, for the isotope's tabulated quadrupole moment Q (Stone, IAEA, INDC(NDS)-0833, 2021). A site's number counts its element's sites in the structure's order.", "Spin–orbit coupling is left out, which can move the gradients at and beside Os. In our tests it moved some heavy elements' by next to nothing, and Bi's in Bi₂Se₃ by over half.", "We haven't compared a gradient at Os with measurement, so the known error doesn't cover it."], "caution": "Some of these results are doubtful; see the notes after them.", "values": {"sites": {"Sc1": {"Vzz_1e21_V_per_m2": 4.01, "asymmetry": 0.87, "isotope": "45Sc", "quadrupole_coupling_size_MHz": 21.3, "highest_NQR_line_MHz": 4.2}, "Sc2": {"Vzz_1e21_V_per_m2": 1.91, "asymmetry": 0.8, "isotope": "45Sc", "quadrupole_coupling_size_MHz": 10.2, "highest_NQR_line_MHz": 2.03}, "Os": {"Vzz_1e21_V_per_m2": -13.4, "asymmetry": 0.87, "Vzz_axis": "along c", "isotope": "189Os", "quadrupole_coupling_size_MHz": 280, "highest_NQR_line_MHz": 156}, "Zn": {"Vzz_1e21_V_per_m2": -0.44, "asymmetry": 0.29, "isotope": "67Zn", "quadrupole_coupling_size_MHz": 1.29, "highest_NQR_line_MHz": 0.38}}}, "structure": {"cell": {"a": 4.657, "b": 13.902, "c": 3.292}, "sites": [["Sc", "2a", 0, 0, 0], ["Sc", "4i", 0, 0.3428, 0], ["Os", "2c", 0.5, 0, 0.5], ["Zn", "4j", 0, 0.1668, 0.5]], "relaxed_in": "r²SCAN", "starting_structure": "a calculated one from the Alexandria database"}, "ground_state": {"method": "r²SCAN", "program": "dft", "energy_above_hull_meV_per_atom": 0, "magnetic_order": "none"}, "notes_on_the_results": {"notes": ["By Löwdin's projections in the DFT code, Os's d orbitals hold 7.30 electrons, and dxy + dx²−y² − (dxz + dyz)/2 − dz² is +0.04, with z along the axis of Vzz. These counts move charge from anions to cations, so they compare only between sites with like neighbours, and to about 0.03 electron. A positive imbalance makes Vzz more positive, but uneven p orbitals, which aren't counted, often outweigh it.", "At Sc1, Sc2 and Zn, a coarser mesh of k-points may change the gradient by up to a quarter, or by 0.04 × 10²¹ V/m² where it is small.", "Where the asymmetry is near 1, Vzz's sign and axis say little."]}, "run_times": {"this_property": ["r²SCAN single point with electric field gradients (6 atoms, 3,900 k-points): 58 s on 4 vCPUs (Intel Xeon).", "r²SCAN single point with electric field gradients on a coarser k-mesh as a check (6 atoms, 1,800 k-points): 35 s on 4 vCPUs (Intel Xeon).", "r²SCAN single point (6 atoms, 864 k-points): 28 s on 4 vCPUs (Intel Xeon).", "Together these used 8.1 vCPU-minutes."]}}